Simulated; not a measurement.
{"formula": "Si3P4", "space_group": "P-43m", "property": "refractive index and optical absorption", "method": {"name": "r²SCAN by independent particles, moved to HSE06's gap, without excitons, local fields, phonons or spin–orbit coupling", "program": "dft", "known_error": "In our tests on 54 crystals with direct gaps over 1.2 eV, it missed the refractive index measured below the gap by 3% on average, while Abbe numbers were about a quarter too high, and absorption near the edge was often only half the measured."}, "notes": ["The onsets share the error of HSE06's gap. In our tests on 150 semiconductors to which it gave 1 to 4 eV, HSE06 missed the measured gap by 0.3 eV on average, and was up to about 1 eV too narrow in ionic ones."], "caution": "Some of these results are doubtful; see the notes after them.", "structure": {"cell": {"a": 5.083}, "sites": [["Si", "3c", 0, 0.5, 0.5], ["P", "4e", 0.2274, 0.2274, 0.2274]], "relaxed_in": "r²SCAN", "starting_structure": "a calculated one from the Alexandria database"}, "values": {"refractive_index_at_long_wavelengths": 3.34, "electronic_permittivity": 11.1, "refractive_index_at_589_nm": 3.68, "abbe_number": null, "onset_of_direct_absorption_at_1_per_μm_eV": 1.26, "onset_above_band_gap_eV": 0.24, "onset_of_direct_absorption_at_10_per_μm_eV": 2.7, "direct_absorption_at_589_nm_per_μm": 5.1, "efficiency_of_an_ideal_solar_cell_0.5_μm_thick_by_direct_absorption_percent": 25.1}, "ground_state": {"method": "r²SCAN", "program": "dft", "energy_above_hull_meV_per_atom": 31, "magnetic_order": "none"}, "notes_on_the_results": {"notes": ["Every transition is moved up by 0.37 eV, which makes the least direct gap 1.09 eV, as in HSE06. The band gap in HSE06 is 1.01 eV, and without phonons nothing is absorbed between the two.", "The transition across r²SCAN's least direct gap, at Γ, is weak: its Kane energy 2|p|²/m is 0.06 eV, as a mean over polarisations. Several states lie at each end, and the Kane energy is summed over those at one end. The first transition at that point whose mean Kane energy is 1 eV or more lies 1.82 eV higher.", "Up to 8 eV, the mean ε₂, smoothed, has a peak of 30 at 4.9 eV.", "Light of 589 nm lies above the direct gap, so the index there is the real part of a complex one, which we haven't tested and which can change fast with the wavelength. The index rises by 0.2109 from 656 to 486 nm, for an Abbe number of 12.7, which doesn't count, since the crystal absorbs at or near those wavelengths.", "Sunlight (AM1.5G) offers 47.4 mA/cm² above the band gap of 1.01 eV, of which a film 500 nm thick on a mirror, with no reflection at its front, absorbs 37.9 by direct transitions. With only the radiative loss of a perfect absorber with that gap, a film's efficiency would be 25.1%.", "The remaining notes are on the crystal's structure and ground state.", "At its size, the gap in r²SCAN is typically 20 to 40% too narrow, by our tests, and can be under half the real one."]}, "run_times": {"this_property": ["HSE06 single point with band energies (7 atoms, 108 k-points, bands at 2 k-points): 7 s on 16 vCPUs (AMD EPYC).", "r²SCAN single point with independent-particle optics, 2 runs (7 atoms, 256 k-points): 5 s (1 k-point for the optics, 11 empty bands) and 21 s (27 empty bands) on 4 vCPUs (AMD EPYC).", "Together these used 3.6 vCPU-minutes."]}}